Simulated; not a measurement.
{"formula": "YNi2Ge2", "space_group": "I4/mmm", "property": "surface energy and work function", "of": {"face": "(1 0 3)", "termination": "Ni, with Ge at 0.35 Å beneath it as cut"}, "method": {"name": "r²SCAN on a slab", "program": "dft", "known_error": "In our r²SCAN tests, work functions were 0.2 eV too low on average and up to 0.7 (37 faces of 16 crystals), and five elements' mean surface energies within 21% of measurement; compounds' are untested."}, "notes": ["The slab has no spin, so any moment that Ni would take up at the face is left out.", "The surface stress is rough: in our test on one face of a metal, it went from 0.8 to 1.9 N/m with the mesh and the thickness.", "The slab is bare and stoichiometric. A learned potential (PET-OMat) chose its cut and starting positions, from which r²SCAN relaxed it. A reconstruction may have been missed, and no other thickness was tried."], "structure": {"cell": {"a": 4.042, "c": 9.736}, "sites": [["Y", "2a", 0, 0, 0], ["Ni", "4d", 0, 0.5, 0.25], ["Ge", "4e", 0, 0, 0.3703]], "relaxed_in": "r²SCAN", "starting_structure": "a calculated one from the Materials Project", "slab": {"atoms": 30, "thickness_A": 15.2, "surface_cell": {"a": 4.04, "b": 8.03, "gamma": 104.6}}}, "values": {"surface_energy_J_per_m2": 1.21, "work_function_eV": 4.21, "tensile_surface_stress_averaged_over_directions_N_per_m": 1.1, "outer_atoms_move_out_from_slab_middle_A": {"Ni": -0.44}}, "ground_state": {"method": "r²SCAN", "program": "dft", "energy_above_hull_meV_per_atom": 0, "magnetic_order": "none"}, "notes_on_the_results": {"notes": ["The cut breaks 19.1 Y–Ni (3.16 Å), 12.7 Y–Ge (3.12 Å), 6.4 Ni–Ge (2.34 Å), 6.4 Ni–Ni (2.86 Å) and 3.2 Ge–Ge (2.52 Å) bonds per nm², for the two new faces together."]}, "run_times": {"this_property": ["The learned potential PET-OMat, first guess at the structure, which DFT may not use (5 atoms): 10 s on 4 vCPUs (AMD EPYC).", "The learned potential PET-OMat, screening and relaxations of candidate slabs, 3 runs (at most 112 atoms): from 30 s (1 face) to 2.0 min (12 faces) on 16 vCPUs (Intel Xeon), summing to 3.0 min.", "r²SCAN relaxation in a fixed cell, 4 runs (cell with vacuum): from 16 s (15 atoms, 81 k-points, 4 steps) to 72 s (40 atoms, 36 k-points, 6 steps) on 16 vCPUs (AMD EPYC), summing to 3.3 min.", "r²SCAN single point, 4 runs: from 26 s (10 atoms, 1,512 k-points) to 73 s (40 atoms, 84 k-points, cell with vacuum) on 16 vCPUs (AMD EPYC), summing to 3.9 min.", "r²SCAN single point, 4 runs: from 28 s (5 atoms, 14×14×14 k-mesh) to 1.9 min (15 atoms, 196 k-points, cell with vacuum) on 4 vCPUs, summing to 4.5 min.", "Together these used 3.0 vCPU-hours.", "These runs were for 4 cuts of its faces together."]}}